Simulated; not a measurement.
{"formula": "HfRhIrZn", "space_group": "F-43m", "property": "optical response and colour of a metal", "method": {"name": "r²SCAN", "program": "dft", "known_error": "In our tests on 21 metals, its reflectance near 633 nm missed the measured one by 4 percentage points in the median, but by 19 to 28 in copper, TiN and AuAl₂, and in an earlier test by 38 in VN."}, "notes": ["The spectrum is that of independent particles, without local fields or spin–orbit coupling. The free electrons' damping isn't calculated, but taken as 0.1 eV. The transitions between bands are smeared by 0.1 eV, and their lifetimes, which would smooth peaks and dips, are left out.", "A reflectance is a flat surface's at normal incidence, and the colour is that of its mirror reflection in daylight. They and ε are means over polarisations. The film is free-standing and has that mean ε, and the sunlight is AM1.5G. The sphere is far smaller than the wavelength, and a value for a range is a mean over photon energy. The dip is the lowest clear local minimum from 390 to 750 nm, and its place is only rough.", "The lowest plasmon is taken as the first energy at which ε₁ rises through zero with an ε₂ under 2, or under 5 if that zero is sharp. The strongest peak of energy loss can lie far higher. Over 8 eV ε₁ often grazes zero, so the plasmon can be many eV wide, and another zero could have counted. Its energy hasn't been tested against measurement."], "values": {"unscreened_plasma_energy_of_free_electrons_eV": 2.75, "lowest_plasmon_eV": 15.06, "interband_onset_eV": null, "reflectance_percent": {"450 nm": 44, "550 nm": 42, "633 nm": 59, "650 nm": 60}, "permittivity_at_633_nm": {"ε1": -5.6, "ε2": 18}, "dip_in_reflectance": {"wavelength_nm": 410, "reflectance_percent": 34}, "interband_ε2": {"0.5 eV": 70, "0.75 eV": 60, "1 eV": 47, "1.25 eV": 40, "1.5 eV": 32, "2 eV": 16, "3 eV": 8.8, "5 eV": 12}, "plasmonic_quality_−ε1/ε2_at_633_nm": 0.32, "colour_CIELAB": {"L*": 74, "a*": 9, "b*": 4, "C*": 10}, "sunlight_absorbed_by_an_opaque_piece_percent": 43, "daylight_through_a_10_nm_film_percent": 33, "absorption_of_a_small_sphere_in_water_um2_per_um3": {"400 to 700 nm": 17, "700 to 1350 nm": 4.2}, "mean_interband_ε2_from_800_to_2500_nm": 48}, "structure": {"cell": {"a": 6.251}, "sites": [["Hf", "4a", 0, 0, 0], ["Rh", "4c", 0.25, 0.25, 0.25], ["Ir", "4d", 0.75, 0.75, 0.75], ["Zn", "4b", 0.5, 0.5, 0.5]], "relaxed_in": "r²SCAN", "starting_structure": "a calculated one from the Alexandria database"}, "ground_state": {"method": "r²SCAN", "program": "dft", "energy_above_hull_meV_per_atom": 0, "magnetic_order": "none"}, "notes_on_the_results": {"notes": ["The mean ε₁ first rises through zero at 0.28 eV, but with an ε₂ of 103 that is too damped to count as a plasmon. The lowest zero that is sharp, or has little loss, is the plasmon at 15.06 eV.", "Up to 8 eV, the mean ε₂ of the transitions between bands has local peaks of 15 at 2.5 eV and 16 at 4.1 eV. It is already over 1 at 0.3 eV, the lowest energy that is looked at, so no onset is given. A clear window, in which it stays under 1 just above the plasmon, is looked for only where the plasmon lies under 5 eV.", "Between 0.5 and 5 eV, a small sphere of it in water absorbs with its most prominent peak at 2.84 eV, where its cross-section for each volume is 24 μm² per μm³ and ε is 1.6 + 9.9i. By 5 eV that cross-section has risen further, to 37. The sphere's plasmon needs ε₁ near −3.5 and a small ε₂."]}, "run_times": {"this_property": ["r²SCAN single point with independent-particle optics (4 atoms, 1,024 k-points, 35 empty bands, k·p interpolation between the k-points): 8.6 min on 4 vCPUs (AMD EPYC)."]}}